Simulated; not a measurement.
{"material": "V₃B₂ on 3C-SiC(001)", "family": "contacts to silicon carbide", "design": {"semiconductor": "3C-SiC", "face": "(001)", "contact": "V3B2"}, "name": "V₃B₂ on 3C-SiC(001)", "semiconductor": "3C-SiC", "semiconductor_face": "(001)", "contact": "V3B2", "contact_structure": "relaxed from COD 1510850", "contact_space_group": "P4/mbm", "spin": "none, so any magnetic order is left out", "terminating_element": null, "segregated_element": null, "method": "Periodic cells of alternating semiconductor and contact, each with two interfaces and its own orientation of the contact, which takes the strain. The learned potential PET-MAD chose each cell's endings and arrangement. Our DFT code then relaxed all but the semiconductor's middle in r²SCAN (PAW, 480 eV). A barrier joins r²SCAN's Fermi level to the bulk's HSE06 band edges through the electrostatic potential in that middle, with spin–orbit coupling in the valence edge. It and the interface energy are means of the cell's two interfaces. The interface energy is against the bulk semiconductor and the strained contact, whose strain energy is the learned potential's, at the chemical potentials given, which are in the middle of any range that is left free, and against the pure element for any added atoms. That with no reservoir has each cell at the potentials that favour it least, of those that the two crystals allow. A relaxation has settled once its forces are under 0.12 eV/Å and the next step promises under 0.03 eV, or once they are under 0.35 eV/Å and two steps have gained under 0.03 eV.", "check_against_measurements": {"summary": "This method failed its comparison with measurements on such contacts. Against 8 published barriers of cleanly laid or reacted contacts on bare 6H-SiC, it was 0.39 eV off (root mean square), and 0.18 eV too high on average. Seven more, on oxygen-covered 3C-SiC, were 0.71 eV too low. Over all 15, the difference between two contacts was 0.51 eV off, which is worse than the 0.41 eV of predicting none, and had the right sign in only 12 of 23 pairs that differ by 0.2 eV or more. Most compounds, and interface energies, are unchecked. The calculated gaps are 0.11 to 0.14 eV under the measured ones in Hara's thesis (Kyoto University). So these values are this method's, and aren't known to be a real contact's.", "properties": {}}, "notes": ["with one cell, the barrier is that of the arrangement found, and another search could give a different one", "every interface is clean and at 0 K; the search lets the outer 3 to 4 Å of each crystal mix, which for a reactive metal can take up most or all of the contact, as that may be only 11 Å thick", "the search is short and can miss the lowest arrangement, and the barriers have no image lowering or band bending", "the k-mesh is shifted to leave out the zone's centre, so states at a band's very edge aren't sampled; a negative barrier means that the Fermi level lies in the band, and its size is rough", "VASP supplied the band edges' small steps from the k-mesh to the true extrema, and the spin–orbit shift"], "electron_barrier_eV": 0.15, "hole_barrier_eV": 2.07, "hse06_band_gap_eV": 2.22, "interface_energy_J_per_m2": 2.41, "interface_energy_with_no_reservoir_J_per_m2": 2.95, "values_are": "means over the cells", "cells_without_a_result": 0, "barrier_standard_error_eV": 0.27, "barrier_standard_error_is": "from the 0.27 eV by which such a contact's cells usually scatter", "chemical_potentials_against_the_elements_eV": {"Si": -0.36, "C": -0.36, "V": -0.66, "B": -0.99}, "cells": [{"contact_face": "(210)", "contact_strains_percent": [2.4, -3.4], "area_angstrom2": 75.8, "formula": "C96B41Si88V58", "electron_barrier_eV": 0.15, "hole_barrier_eV": 2.07, "interface_energy_J_per_m2": 2.41, "rough_electron_barriers_at_the_semiconductors_upper_and_lower_faces_from_the_field_in_its_middle_eV": [0.24, 0.07], "k_mesh": [4, 2, 1], "largest_force_eV_per_angstrom": 0.067, "relaxation_settled": true, "thickest_mixed_layer_angstrom": 0.0, "contact_atoms": 99, "contact_atoms_over_3.6_angstrom_from_the_semiconductors": 52, "structure_from_the_learned_potential": {"lattice_angstrom": [[6.157, 0.0, 0.0], [0.0, 12.314, 0.0], [0.004, -4.341, 37.446]], "species": ["V", "V", "B", "B", "B", "B", "V", "V", "B", "B", "B", "B", "V", "V", "V", "V", "V", "V", "V", "V", "V", "V", "B", "B", "B", "B", "B", "C", "C", "C", "C", "C", "C", "C", "C", "Si", "Si", "Si", "Si", "Si", "Si", "Si", "Si", "C", "C", "C", "C", "C", "C", "C", "C", "Si", "Si", "Si", "Si", "Si", "Si", "Si", "Si", "C", "C", "C", "C", "C", "C", "C", "C", "Si", "Si", "Si", "Si", "Si", "Si", "Si", "Si", "C", "C", "C", "C", "C", "C", "C", "C", "Si", "Si", "Si", "Si", "Si", "Si", "Si", "Si", "C", "C", "C", "C", "C", "C", "C", "C", "Si", "Si", "Si", "Si", "Si", "Si", "Si", "Si", "C", "C", "C", "C", "C", "C", "C", "C", "Si", "Si", "Si", "Si", "Si", "Si", "Si", "Si", "C", "C", "C", "C", "C", "C", "C", "C", "Si", "Si", "Si", "Si", "Si", "Si", "Si", "Si", "C", "C", "C", "C", "C", "C", "C", "C", "Si", "Si", "Si", "Si", "Si", "Si", "Si", "Si", "C", "C", "C", "C", "C", "C", "C", "C", "Si", "Si", "Si", "Si", "Si", "Si", "Si", "Si", "C", "C", "C", "C", "C", "C", "C", "C", "Si", "Si", "Si", "Si", "Si", "Si", "Si", "Si", "C", "C", "C", "C", "C", "C", "C", "C", "Si", "Si", "Si", "Si", "Si", "Si", "Si", "Si", "C", "C", "C", "C", "C", "C", "C", "C", "B", "B", "B", "B", "V", "V", "V", "V", "V", "V", "V", "V", "V", "V", "B", "B", "B", "B", "V", "V", "B", "B", "B", "B", "V", "V", "V", "V", "V", "V", "V", "V", "V", "V", "B", "B", "B", "B", "V", "V", "B", "B", "B", "B", "V", "V", "V", "V", "V", "V", "V", "V", "V", "V", "B", "B", "B", "B", "V", "V", "B", "B", "B", "B", "V", "V", "V", "V", "V", "V", "V", "V"], "cartesian_positions_angstrom": [[4.619, 3.196, -15.162], [1.537, 3.196, -15.161], [3.078, 1.628, -14.767], [6.157, 1.635, -14.756], [3.077, 4.715, -14.634], [6.156, 4.717, -14.62], [3.08, 11.749, -14.409], [6.159, 11.744, -14.407], [3.078, 6.376, -14.086], [6.156, 6.38, -14.016], [6.156, 9.482, -13.92], [3.078, 9.507, -13.917], [1.58, 7.903, -13.248], [4.574, 7.903, -13.249], [1.535, 1.14, -13.178], [4.621, 1.14, -13.178], [4.575, 5.063, -13.028], [1.58, 5.062, -13.028], [3.08, 3.069, -12.969], [0.002, 3.122, -12.956], [1.534, 10.658, -12.825], [4.62, 10.659, -12.825], [0.001, 6.422, -12.236], [6.157, 9.251, -12.148], [6.157, 12.12, -12.145], [3.079, 12.135, -12.145], [3.078, 9.307, -12.111], [3.077, 4.638, -11.542], [6.156, 4.916, -11.534], [3.077, 1.314, -11.537], [6.156, 1.311, -11.535], [3.079, 7.924, -11.451], [6.156, 7.813, -11.428], [6.157, 10.693, -11.283], [3.078, 10.748, -11.283], [1.564, 4.669, -10.427], [4.591, 4.669, -10.428], [1.539, 1.508, -10.42], [4.616, 1.508, -10.42], [4.576, 7.718, -10.34], [1.58, 7.718, -10.341], [1.541, 10.756, -10.169], [4.617, 10.756, -10.169], [4.625, 3.083, -9.368], [1.529, 3.082, -9.368], [4.605, 6.175, -9.285], [1.549, 6.175, -9.285], [1.537, 0.028, -9.23], [4.618, 0.028, -9.23], [1.543, 9.206, -9.184], [4.614, 9.206, -9.183], [3.077, 3.086, -8.239], [6.156, 3.084, -8.233], [6.156, 6.162, -8.193], [3.077, 6.162, -8.176], [3.078, 0.022, -8.14], [-0.001, 0.024, -8.139], [6.157, 9.214, -8.108], [3.078, 9.218, -8.101], [6.156, 4.612, -7.122], [3.078, 4.609, -7.118], [3.078, 1.572, -7.099], [6.157, 1.571, -7.092], [6.156, 10.784, -7.066], [3.078, 10.785, -7.062], [-0.001, 7.673, -7.061], [3.078, 7.676, -7.052], [1.538, 4.612, -6.01], [4.618, 4.612, -6.009], [4.617, 1.559, -5.994], [1.54, 1.559, -5.993], [1.538, 10.782, -5.975], [4.618, 10.782, -5.974], [4.619, 7.683, -5.972], [1.537, 7.683, -5.971], [1.539, 0.012, -4.905], [1.539, 3.087, -4.905], [1.539, 6.144, -4.903], [1.539, 9.235, -4.899], [4.618, 0.012, -4.905], [4.618, 3.087, -4.905], [4.618, 6.144, -4.903], [4.618, 9.234, -4.899], [3.079, 9.236, -3.81], [3.079, 0.0, -3.81], [3.079, 3.079, -3.81], [3.079, 6.157, -3.81], [6.157, 9.236, -3.81], [6.157, 0.0, -3.81], [6.157, 3.079, -3.81], [0.0, 6.157, -3.81], [3.079, 10.775, -2.721], [3.079, 1.539, -2.721], [3.079, 4.618, -2.721], [3.079, 7.696, -2.721], [6.157, 10.775, -2.721], [6.157, 1.539, -2.721], [6.157, 4.618, -2.721], [0.0, 7.696, -2.721], [4.618, 7.696, -1.633], [4.618, 10.775, -1.633], [4.618, 1.539, -1.633], [4.618, 4.618, -1.633], [1.539, 7.696, -1.633], [1.539, 10.775, -1.633], [1.539, 1.539, -1.633], [1.539, 4.618, -1.633], [4.618, 9.236, -0.544], [4.618, 0.0, -0.544], [4.618, 3.079, -0.544], [4.618, 6.157, -0.544], [1.539, 9.236, -0.544], [1.539, 0.0, -0.544], [1.539, 3.079, -0.544], [1.539, 6.157, -0.544], [0.0, 6.157, 0.544], [0.0, 9.236, 0.544], [0.0, 0.0, 0.544], [0.0, 3.079, 0.544], [3.079, 6.157, 0.544], [3.079, 9.236, 0.544], [3.079, 0.0, 0.544], [3.079, 3.079, 0.544], [0.0, 7.696, 1.633], [0.0, 10.775, 1.633], [0.0, 1.539, 1.633], [0.0, 4.618, 1.633], [3.079, 7.696, 1.633], [3.079, 10.775, 1.633], [3.079, 1.539, 1.633], [3.079, 4.618, 1.633], [1.539, 4.618, 2.721], [1.539, 7.696, 2.721], [1.539, 10.775, 2.721], [1.539, 1.539, 2.721], [4.618, 4.618, 2.721], [4.618, 7.696, 2.721], [4.618, 10.775, 2.721], [4.618, 1.539, 2.721], [1.539, 6.157, 3.81], [1.539, 9.236, 3.81], [1.539, 0.0, 3.81], [1.539, 3.079, 3.81], [4.618, 6.157, 3.81], [4.618, 9.236, 3.81], [4.618, 0.0, 3.81], [4.618, 3.079, 3.81], [3.079, 3.083, 4.895], [3.079, 6.155, 4.897], [3.079, 9.228, 4.9], [3.079, -0.002, 4.9], [6.157, 3.082, 4.896], [6.157, 6.156, 4.898], [6.157, 9.228, 4.899], [0.0, -0.002, 4.9], [3.078, 1.546, 5.984], [-0.0, 1.546, 5.985], [3.078, 4.621, 5.991], [-0.0, 10.764, 5.991], [-0.0, 4.62, 5.991], [3.078, 10.766, 5.992], [3.078, 7.687, 5.997], [6.156, 7.688, 5.997], [1.54, 1.552, 7.067], [4.618, 1.552, 7.067], [4.619, 10.761, 7.075], [1.538, 10.761, 7.075], [4.617, 4.62, 7.079], [1.54, 4.62, 7.079], [1.539, 7.678, 7.086], [4.617, 7.678, 7.086], [1.538, 0.004, 8.139], [4.62, 0.004, 8.139], [4.617, 3.091, 8.173], [1.542, 3.091, 8.172], [4.618, 9.213, 8.181], [1.54, 9.213, 8.181], [1.539, 6.144, 8.197], [4.618, 6.144, 8.196], [3.08, 0.016, 9.203], [0.001, 0.022, 9.212], [6.158, 9.201, 9.262], [0.001, 3.094, 9.257], [3.079, 9.204, 9.265], [3.08, 3.086, 9.267], [3.079, 6.137, 9.29], [0.0, 6.132, 9.293], [0.001, 10.783, 10.285], [3.08, 10.793, 10.292], [3.08, 1.524, 10.312], [0.002, 1.558, 10.31], [6.158, 7.664, 10.397], [3.079, 7.668, 10.398], [3.079, 4.61, 10.408], [6.157, 4.6, 10.416], [4.617, 10.83, 11.321], [1.542, 10.83, 11.321], [4.62, 1.543, 11.39], [1.541, 1.542, 11.39], [4.619, 7.62, 11.49], [1.54, 7.621, 11.49], [4.62, 4.607, 11.517], [1.538, 4.608, 11.517], [1.538, 9.28, 12.454], [4.62, 9.28, 12.453], [4.758, 0.041, 12.447], [1.402, 0.041, 12.447], [1.677, 2.977, 12.544], [4.48, 2.977, 12.545], [1.538, 6.138, 12.7], [4.617, 6.138, 12.7], [0.001, 0.111, 13.193], [3.079, 9.395, 13.258], [6.157, 9.381, 13.264], [3.078, 2.808, 13.274], [4.615, 10.948, 13.869], [1.548, 10.948, 13.87], [0.001, 6.172, 14.073], [3.08, 6.177, 14.078], [1.54, 4.205, 14.129], [4.621, 4.205, 14.129], [1.541, 8.134, 14.334], [4.619, 8.134, 14.334], [4.616, 1.378, 14.304], [1.543, 1.38, 14.304], [0.001, 12.091, 14.97], [3.08, 12.081, 15.034], [3.079, 2.904, 15.082], [6.157, 2.892, 15.135], [3.081, 9.843, 15.471], [0.002, 9.837, 15.476], [0.002, 4.554, 15.685], [3.08, 4.564, 15.707], [0.002, 7.637, 15.878], [3.081, 7.638, 15.879], [4.623, 6.073, 16.297], [1.54, 6.073, 16.298], [1.537, 11.578, 16.616], [4.624, 11.578, 16.615], [0.003, 1.262, 16.647], [3.082, 1.264, 16.646], [1.545, 3.249, 16.761], [4.616, 3.249, 16.761], [1.541, 8.708, 17.176], [4.621, 8.708, 17.176], [0.002, 7.112, 17.582], [3.081, 7.112, 17.582], [0.002, 10.282, 17.71], [3.08, 10.282, 17.711], [0.003, 4.916, 17.983], [3.082, 4.918, 17.987], [0.002, 11.946, 18.265], [3.081, 11.947, 18.265], [0.003, 2.729, 18.399], [3.081, 2.729, 18.398], [1.543, 1.162, 18.819], [4.622, 1.162, 18.819], [1.541, 6.592, 19.186], [4.621, 6.592, 19.186], [0.004, 8.628, 19.276], [3.082, 8.628, 19.274], [1.542, 10.655, 19.357], [4.621, 10.655, 19.357], [1.543, 3.767, 19.709], [4.622, 3.767, 19.709], [0.004, 2.195, 20.121], [3.082, 2.195, 20.12], [0.003, 5.297, 20.261], [3.081, 5.299, 20.26], [0.004, 0.012, 20.55], [3.083, 0.011, 20.547], [0.003, 6.963, 20.82], [3.081, 6.965, 20.819], [0.004, 10.138, 20.977], [3.082, 10.137, 20.973], [1.543, 8.543, 21.375], [4.622, 8.543, 21.375], [1.54, 1.679, 21.754], [4.623, 1.678, 21.754], [0.003, 3.66, 21.874], [3.082, 3.669, 21.87], [1.542, 5.665, 21.908], [4.622, 5.665, 21.908]]}, "structure_relaxed_in_r2scan": {"lattice_angstrom": [[6.157, 0.0, 0.0], [0.0, 12.314, 0.0], [0.002, -4.341, 37.412]], "species": ["V", "V", "B", "B", "B", "B", "V", "V", "B", "B", "B", "B", "V", "V", "V", "V", "V", "V", "V", "V", "V", "V", "B", "B", "B", "B", "B", "C", "C", "C", "C", "C", "C", "C", "C", "Si", "Si", "Si", "Si", "Si", "Si", "Si", "Si", "C", "C", "C", "C", "C", "C", "C", "C", "Si", "Si", "Si", "Si", "Si", "Si", "Si", "Si", "C", "C", "C", "C", "C", "C", "C", "C", "Si", "Si", "Si", "Si", "Si", "Si", "Si", "Si", "C", "C", "C", "C", "C", "C", "C", "C", "Si", "Si", "Si", "Si", "Si", "Si", "Si", "Si", "C", "C", "C", "C", "C", "C", "C", "C", "Si", "Si", "Si", "Si", "Si", "Si", "Si", "Si", "C", "C", "C", "C", "C", "C", "C", "C", "Si", "Si", "Si", "Si", "Si", "Si", "Si", "Si", "C", "C", "C", "C", "C", "C", "C", "C", "Si", "Si", "Si", "Si", "Si", "Si", "Si", "Si", "C", "C", "C", "C", "C", "C", "C", "C", "Si", "Si", "Si", "Si", "Si", "Si", "Si", "Si", "C", "C", "C", "C", "C", "C", "C", "C", "Si", "Si", "Si", "Si", "Si", "Si", "Si", "Si", "C", "C", "C", "C", "C", "C", "C", "C", "Si", "Si", "Si", "Si", "Si", "Si", "Si", "Si", "C", "C", "C", "C", "C", "C", "C", "C", "Si", "Si", "Si", "Si", "Si", "Si", "Si", "Si", "C", "C", "C", "C", "C", "C", "C", "C", "B", "B", "B", "B", "V", "V", "V", "V", "V", "V", "V", "V", "V", "V", "B", "B", "B", "B", "V", "V", "B", "B", "B", "B", "V", "V", "V", "V", "V", "V", "V", "V", "V", "V", "B", "B", "B", "B", "V", "V", "B", "B", "B", "B", "V", "V", "V", "V", "V", "V", "V", "V", "V", "V", "B", "B", "B", "B", "V", "V", "B", "B", "B", "B", "V", "V", "V", "V", "V", "V", "V", "V"], "cartesian_positions_angstrom": [[4.619, 3.2, -15.161], [1.538, 3.2, -15.161], [3.078, 1.635, -14.747], [6.157, 1.645, -14.74], [3.078, 4.708, -14.624], [6.157, 4.721, -14.594], [3.078, 11.742, -14.4], [6.157, 11.741, -14.398], [3.078, 6.377, -14.07], [6.157, 6.384, -14.011], [6.157, 9.476, -13.899], [3.078, 9.499, -13.913], [1.57, 7.9, -13.3], [4.587, 7.9, -13.3], [1.529, 1.158, -13.169], [4.628, 1.158, -13.169], [4.544, 5.079, -12.999], [1.612, 5.079, -12.999], [3.078, 3.068, -12.977], [-0.0, 3.142, -12.979], [1.538, 10.657, -12.814], [4.618, 10.657, -12.814], [-0.0, 6.417, -12.23], [6.157, 9.242, -12.126], [6.157, 12.126, -12.14], [3.078, 12.144, -12.144], [3.078, 9.261, -12.115], [3.078, 4.626, -11.52], [6.157, 4.903, -11.528], [3.078, 1.324, -11.533], [6.157, 1.321, -11.53], [3.079, 7.891, -11.437], [6.157, 7.807, -11.417], [6.157, 10.689, -11.281], [3.078, 10.732, -11.293], [1.563, 4.655, -10.436], [4.594, 4.656, -10.436], [1.539, 1.521, -10.43], [4.618, 1.521, -10.43], [4.579, 7.701, -10.34], [1.578, 7.702, -10.34], [1.54, 10.751, -10.175], [4.617, 10.751, -10.175], [4.629, 3.079, -9.362], [1.527, 3.079, -9.362], [4.608, 6.161, -9.28], [1.549, 6.161, -9.28], [1.539, 0.026, -9.236], [4.618, 0.026, -9.237], [1.542, 9.202, -9.185], [4.615, 9.201, -9.185], [3.078, 3.084, -8.244], [6.157, 3.08, -8.234], [6.157, 6.156, -8.195], [3.078, 6.157, -8.182], [3.078, 0.021, -8.149], [-0.0, 0.02, -8.148], [6.157, 9.211, -8.115], [3.078, 9.214, -8.108], [6.157, 4.608, -7.117], [3.078, 4.606, -7.115], [3.078, 1.567, -7.099], [6.157, 1.563, -7.093], [6.157, 10.78, -7.069], [3.078, 10.783, -7.066], [-0.0, 7.673, -7.06], [3.079, 7.675, -7.054], [1.538, 4.61, -6.011], [4.618, 4.61, -6.011], [4.617, 1.556, -5.998], [1.54, 1.556, -5.998], [1.538, 10.78, -5.978], [4.618, 10.781, -5.978], [4.619, 7.682, -5.975], [1.538, 7.682, -5.976], [1.54, 0.01, -4.904], [1.539, 3.083, -4.905], [1.539, 6.144, -4.902], [1.539, 9.234, -4.899], [4.617, 0.01, -4.905], [4.618, 3.083, -4.905], [4.618, 6.144, -4.902], [4.618, 9.234, -4.899], [3.079, 9.236, -3.81], [3.079, 0.0, -3.81], [3.079, 3.079, -3.81], [3.079, 6.157, -3.81], [6.157, 9.236, -3.81], [6.157, 0.0, -3.81], [6.157, 3.079, -3.81], [0.0, 6.157, -3.81], [3.079, 10.775, -2.721], [3.079, 1.539, -2.721], [3.079, 4.618, -2.721], [3.079, 7.696, -2.721], [6.157, 10.775, -2.721], [6.157, 1.539, -2.721], [6.157, 4.618, -2.721], [0.0, 7.696, -2.721], [4.618, 7.696, -1.633], [4.618, 10.775, -1.633], [4.618, 1.539, -1.633], [4.618, 4.618, -1.633], [1.539, 7.696, -1.633], [1.539, 10.775, -1.633], [1.539, 1.539, -1.633], [1.539, 4.618, -1.633], [4.618, 9.236, -0.544], [4.618, 0.0, -0.544], [4.618, 3.079, -0.544], [4.618, 6.157, -0.544], [1.539, 9.236, -0.544], [1.539, 0.0, -0.544], [1.539, 3.079, -0.544], [1.539, 6.157, -0.544], [0.0, 6.157, 0.544], [0.0, 9.236, 0.544], [0.0, 0.0, 0.544], [0.0, 3.079, 0.544], [3.079, 6.157, 0.544], [3.079, 9.236, 0.544], [3.079, 0.0, 0.544], [3.079, 3.079, 0.544], [0.0, 7.696, 1.633], [0.0, 10.775, 1.633], [0.0, 1.539, 1.633], [0.0, 4.618, 1.633], [3.079, 7.696, 1.633], [3.079, 10.775, 1.633], [3.079, 1.539, 1.633], [3.079, 4.618, 1.633], [1.539, 4.618, 2.721], [1.539, 7.696, 2.721], [1.539, 10.775, 2.721], [1.539, 1.539, 2.721], [4.618, 4.618, 2.721], [4.618, 7.696, 2.721], [4.618, 10.775, 2.721], [4.618, 1.539, 2.721], [1.539, 6.157, 3.81], [1.539, 9.236, 3.81], [1.539, 0.0, 3.81], [1.539, 3.079, 3.81], [4.618, 6.157, 3.81], [4.618, 9.236, 3.81], [4.618, 0.0, 3.81], [4.618, 3.079, 3.81], [3.079, 3.085, 4.9], [3.079, 6.157, 4.901], [3.079, 9.23, 4.903], [3.079, 0.0, 4.904], [6.157, 3.085, 4.9], [6.157, 6.156, 4.902], [6.157, 9.23, 4.903], [0.0, 0.001, 4.903], [3.079, 1.548, 5.987], [0.0, 1.548, 5.987], [3.079, 4.624, 5.993], [0.0, 10.767, 5.991], [0.0, 4.623, 5.994], [3.079, 10.768, 5.993], [3.079, 7.69, 5.998], [6.157, 7.69, 5.998], [1.54, 1.557, 7.075], [4.618, 1.557, 7.075], [4.619, 10.766, 7.08], [1.538, 10.766, 7.08], [4.617, 4.625, 7.088], [1.541, 4.625, 7.088], [1.54, 7.682, 7.093], [4.618, 7.682, 7.093], [1.538, 0.006, 8.142], [4.62, 0.006, 8.141], [4.616, 3.096, 8.176], [1.542, 3.096, 8.176], [4.617, 9.219, 8.182], [1.541, 9.219, 8.182], [1.539, 6.15, 8.2], [4.619, 6.15, 8.2], [3.079, 0.022, 9.211], [0.001, 0.027, 9.222], [6.158, 9.208, 9.269], [0.001, 3.102, 9.268], [3.079, 9.21, 9.273], [3.079, 3.095, 9.279], [3.079, 6.141, 9.302], [0.001, 6.139, 9.305], [0.001, 10.785, 10.293], [3.079, 10.799, 10.298], [3.079, 1.527, 10.313], [0.001, 1.564, 10.31], [6.158, 7.675, 10.402], [3.079, 7.676, 10.402], [3.079, 4.621, 10.416], [6.158, 4.608, 10.422], [4.615, 10.838, 11.339], [1.543, 10.838, 11.339], [4.62, 1.552, 11.395], [1.539, 1.553, 11.395], [4.618, 7.628, 11.497], [1.541, 7.628, 11.497], [4.622, 4.615, 11.534], [1.536, 4.615, 11.534], [1.547, 9.286, 12.464], [4.612, 9.286, 12.464], [4.748, 0.052, 12.447], [1.411, 0.052, 12.447], [1.674, 2.984, 12.539], [4.485, 2.984, 12.539], [1.541, 6.148, 12.696], [4.618, 6.148, 12.696], [0.001, 0.126, 13.194], [3.08, 9.413, 13.246], [6.158, 9.369, 13.26], [3.08, 2.826, 13.258], [4.644, 10.955, 13.863], [1.516, 10.955, 13.863], [0.001, 6.154, 14.087], [3.08, 6.148, 14.087], [1.53, 4.174, 14.146], [4.629, 4.174, 14.146], [1.538, 8.136, 14.292], [4.621, 8.136, 14.292], [4.632, 1.363, 14.295], [1.527, 1.363, 14.295], [0.001, 12.093, 14.959], [3.08, 12.064, 15.041], [3.08, 2.88, 15.067], [6.158, 2.887, 15.151], [3.08, 9.841, 15.457], [0.001, 9.826, 15.478], [0.001, 4.54, 15.696], [3.08, 4.547, 15.715], [0.001, 7.627, 15.854], [3.08, 7.634, 15.85], [4.619, 6.064, 16.276], [1.54, 6.064, 16.276], [1.539, 11.572, 16.597], [4.621, 11.572, 16.597], [0.001, 1.247, 16.642], [3.08, 1.254, 16.643], [1.536, 3.232, 16.753], [4.623, 3.232, 16.753], [1.54, 8.7, 17.154], [4.62, 8.7, 17.154], [0.001, 7.105, 17.562], [3.08, 7.111, 17.558], [0.001, 10.273, 17.703], [3.08, 10.275, 17.695], [0.002, 4.913, 17.98], [3.08, 4.917, 17.97], [0.002, 11.933, 18.257], [3.08, 11.934, 18.249], [0.002, 2.725, 18.388], [3.08, 2.722, 18.39], [1.539, 1.16, 18.812], [4.621, 1.16, 18.812], [1.54, 6.593, 19.169], [4.62, 6.593, 19.169], [0.002, 8.622, 19.256], [3.08, 8.62, 19.255], [1.541, 10.644, 19.333], [4.619, 10.644, 19.333], [1.542, 3.762, 19.687], [4.618, 3.762, 19.687], [0.002, 2.19, 20.105], [3.08, 2.189, 20.104], [0.002, 5.3, 20.245], [3.08, 5.301, 20.237], [0.002, 0.011, 20.536], [3.08, 0.007, 20.529], [0.002, 6.96, 20.804], [3.08, 6.958, 20.805], [0.002, 10.139, 20.956], [3.08, 10.134, 20.956], [1.541, 8.536, 21.358], [4.62, 8.536, 21.358], [1.542, 1.684, 21.744], [4.618, 1.684, 21.744], [0.002, 3.664, 21.85], [3.08, 3.671, 21.846], [1.538, 5.664, 21.894], [4.622, 5.665, 21.894]]}}], "notes_on_the_results": {"notes": ["the search could add or remove atoms at the chemical potentials given, as if from a reservoir, and the interface energy includes what that gained; had the two crystals been their only source, with pure elements left over, the same cells would give 2.95 J/m², or less if those elements reacted in turn"]}, "run_times": ["structure search with the learned potential PET-MAD (283 atoms): 2,166 s on 16 vCPUs (AMD EPYC).", "r²SCAN relaxation in our DFT code (283 atoms): 359 s on 16 vCPUs (Intel Xeon).", "r²SCAN single point in our DFT code (283 atoms): 1,009 s on 16 vCPUs (AMD EPYC)."]}